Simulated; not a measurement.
{"formula": "Ag3IrCl6F2", "space_group": "C2/m", "property": "electric field gradients and quadrupole couplings", "method": {"name": "r²SCAN", "program": "dft", "known_error": "These runs use the DFT code's usual PAW data, as the ground state did."}, "notes": ["The gradients are for atoms at rest. Vzz is the tensor's principal value of largest size. A coupling is the size of eQVzz/h, for the isotope's tabulated quadrupole moment Q (Stone, IAEA, INDC(NDS)-0833, 2021). A site's number counts its element's sites in the structure's order.", "Spin–orbit coupling is left out, which can move the gradients at and beside Ir. In our tests it moved some heavy elements' by next to nothing, and Bi's in Bi₂Se₃ by over half.", "The gradients are those of the magnetic state, whose order, uneven filling of the orbitals or slight distortion can give a site a gradient or an asymmetry that the structure's symmetry forbids. Where it makes a site's atoms differ, the largest is given. An NQR line leaves out the hyperfine field of that order, which would split it.", "The gradient at Ir depends on how its open d shell is filled, which spin–orbit coupling, left out here, can change. In our tests on four salts of Fe with nearly degenerate d orbitals, the splittings were mostly 1.6 to 3 times too large.", "The remaining notes are on the crystal's structure and ground state.", "Without a U, r²SCAN can turn an insulating oxide or halide with moments into a metal.", "The magnetic orders were compared without spin–orbit coupling, which is strong on Ir, and can change which is lowest.", "r²SCAN can give a metal moments that are too large, or that the real one lacks, and can choose the wrong order."], "values": {"sites": {"Ag1": {"Vzz_1e21_V_per_m2": -4.05, "asymmetry": 0.62}, "Ag2": {"Vzz_1e21_V_per_m2": 3.92, "asymmetry": 0.6}, "Ir": {"Vzz_1e21_V_per_m2": -2.88, "asymmetry": 0.09, "Vzz_axis": "towards a neighbouring Cl", "isotope": "191Ir", "quadrupole_coupling_size_MHz": 56.8, "highest_NQR_line_MHz": 28.5}, "Cl1": {"Vzz_1e21_V_per_m2": 15.3, "asymmetry": 0.12, "isotope": "35Cl", "quadrupole_coupling_size_MHz": 30.3, "highest_NQR_line_MHz": 15.2}, "Cl2": {"Vzz_1e21_V_per_m2": 19.2, "asymmetry": 0.57, "isotope": "35Cl", "quadrupole_coupling_size_MHz": 37.9, "highest_NQR_line_MHz": 19.9}, "F": {"Vzz_1e21_V_per_m2": -11.1, "asymmetry": 0.52}}}, "structure": {"cell": {"a": 13.537, "b": 6.846, "c": 5.809, "beta": 110.06}, "sites": [["Ag", "2a", 0, 0, 0], ["Ag", "4f", 0.25, 0.25, 0.5], ["Ir", "2d", 0, 0.5, 0.5], ["Cl", "4i", 0.3941, 0, 0.7389], ["Cl", "8j", 0.1038, 0.2569, 0.7493], ["F", "4i", 0.1571, 0, 0.2878]], "relaxed_in": "r²SCAN", "starting_structure": "a calculated one from the Alexandria database"}, "ground_state": {"method": "r²SCAN", "program": "dft", "energy_above_hull_meV_per_atom": 57, "magnetic_order": "ferromagnetic"}, "notes_on_the_results": {"notes": ["By Löwdin's projections in the DFT code, Ir's d orbitals hold 7.46 electrons, and dxy + dx²−y² − (dxz + dyz)/2 − dz² is −0.06, with z along the axis of Vzz. These counts move charge from anions to cations, so they compare only between sites with like neighbours, and to about 0.03 electron. A positive imbalance makes Vzz more positive, but uneven p orbitals, which aren't counted, often outweigh it.", "The gradient at Ir is less sure than the known error says.", "At Ag1, Ag2, Cl1, Cl2 and F, a coarser mesh of k-points may change the gradient by up to a quarter, or by 0.04 × 10²¹ V/m² where it is small."]}, "run_times": {"this_property": ["r²SCAN single point with electric field gradients (12 atoms, 825 k-points, spin-polarised): 61 s on 16 vCPUs (Intel Xeon).", "r²SCAN single point with electric field gradients on a coarser k-mesh as a check (12 atoms, 384 k-points, spin-polarised): 41 s on 16 vCPUs (Intel Xeon).", "r²SCAN single point (12 atoms, 480 k-points, spin-polarised): 1.8 min on 16 vCPUs (Intel Xeon).", "Together these used 57 vCPU-minutes."]}}